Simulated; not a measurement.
{"formula": "MgZnNiTi3O9", "space_group": "P3", "property": "lattice thermal conductivity", "of": {"temperature_K": 300}, "method": {"name": "the phonons' Boltzmann equation with three-phonon, four-phonon and isotope scattering but none by spins, and wave-like tunnelling between branches, on forces from r²SCAN+U", "program": "The DFT code, phono3py 4.13 and FourPhonon 1.3, with our own scripts for the force constants", "known_error": "In our test of r²SCAN near 300 K on 44 crystals that are bonded in three dimensions, it lay typically 13% above single crystals' measured values and 50% above polycrystals', and one in ten was off by a factor of 2. None of those was a metal or a magnet, or held hydrogen."}, "notes": ["Mg and Zn are ordered here on sites with like surroundings, over which a real sample may mix them at random. The conductivity is the ordered model's. Scattering by disorder is left out, so the disordered alloy's may be several times lower, above all where it mixes unlike masses.", "The conductivity is a mean over directions, for the perfect lattice as it is at 0 K, whether or not that survives to this temperature.", "The force constants were fitted to the forces in 92 randomly displaced supercells, with Born charges found by perturbation theory with PBEsol+U, on the crystal as relaxed in that, with a U of 6.2 eV on Ni.", "The forces are those of the ferrimagnetic state that was calculated, at 0 K. Heat that the spins carry is left out, and so is their scattering of phonons. That scattering would lower the lattice's part, above all where the spins are disordered. In our test at 300 K, MnF₂, MnO and MnTe, and NiO and Fe₂O₃ with a U, came out at 0.7 to 1.4 times their measured conductivities, but Cr₂O₃ at 3.4 times.", "The strongest bonds set the cubic forces' share, which says little of a loosely held atom.", "The carriers' medians are weighted by the heat that each mode carries, and that of the free path needn't be the product of the other two. These medians follow whichever modes still carry the heat, so more scattering can raise them.", "Branches are counted from the lowest at each wavevector.", "The phonons' mesh has 147 wavevectors, and a listed mode's share of the heat is that of all its equivalent wavevectors together. The modes nearest Γ also stand for the longer waves that the mesh misses, so their shares, and those of the lowest frequencies, depend on the mesh.", "Tunnelling between branches is in the conductivity, and is left out of the shares of the heat and of the medians.", "An element's sites are numbered in the order in which the structure lists them.", "The heat capacity and the diffusivity too are the vibrations' alone.", "Wavevectors q are in the reciprocal axes of the conventional cell.", "The remaining notes are on the crystal's structure and ground state.", "In our tests on oxides of divalent Mn or Ni, the gap in r²SCAN with a U was mostly too narrow, by up to 1.8 eV.", "r²SCAN+U can choose the wrong magnetic order, or give one to a crystal that really has none."], "caution": "The crystal's structure or ground state is in some doubt; see the notes after the results.", "values": {"conductivity_W_per_m_K": 5.8, "conductivity_by_axis_W_per_m_K": {"a": 5.6, "b": 5.6, "c": 6.4}, "isotopically_pure_conductivity_W_per_m_K": 5.9, "conductivity_in_100_nm_grains_W_per_m_K": 4.0, "conductivity_by_axis_within_one_100_nm_grain_W_per_m_K": {"a": 4.1, "b": 4.1, "c": 3.7}, "frequency_below_which_heat_is_carried_in_100_nm_grains_cm-1": {"50%": 88, "90%": 212}, "percent_of_heat_by_the_lowest_three_branches_in_100_nm_grains": 53, "lattice_thermal_diffusivity_mm2_per_s": 1.9, "isochoric_heat_capacity_MJ_per_m3_K": 3.03, "heat_carriers": {"median_free_path_nm": 40, "median_speed_km_per_s": 4.1, "median_lifetime_ps": 9.3, "percent_of_heat_capacity_that_carries_half_the_heat": 0.48}, "frequency_below_which_heat_is_carried_cm-1": {"50%": 77, "90%": 154}, "percent_of_heat_by_frequency_cm-1": {"0 to 50": 15, "50 to 100": 59, "100 to 150": 16, "150 to 200": 4, "200 to 250": 2, "250 to 300": 1, "over 300": 4}, "percent_of_heat_by_branch": {"1": 17, "2": 30, "3": 8, "4": 8, "5": 21, "6": 1, "7 to 90": 14}, "modes_that_carry_the_most_heat": [{"branch": 5, "at": "q = (0, 0, 1/3)", "equivalent_wavevectors": 2, "frequency_cm-1": 61, "speed_km_per_s": 7.5, "lifetime_ps": 39, "percent_of_heat": 12.5}, {"branch": 2, "at": "q = (1/7, 0, 0)", "equivalent_wavevectors": 6, "frequency_cm-1": 47, "speed_km_per_s": 4.2, "lifetime_ps": 22, "percent_of_heat": 8.5}, {"branch": 2, "at": "q = (1/7, 0, 1/3)", "equivalent_wavevectors": 6, "frequency_cm-1": 61, "speed_km_per_s": 4.2, "lifetime_ps": 23, "percent_of_heat": 7.2}, {"branch": 2, "at": "q = (0, 1/7, 1/3)", "equivalent_wavevectors": 6, "frequency_cm-1": 58, "speed_km_per_s": 4.3, "lifetime_ps": 17, "percent_of_heat": 5.5}, {"branch": 1, "at": "q = (1/7, 0, 1/3)", "equivalent_wavevectors": 6, "frequency_cm-1": 59, "speed_km_per_s": 4.2, "lifetime_ps": 17, "percent_of_heat": 5.2}, {"branch": 5, "at": "q = (0, 1/7, 1/3)", "equivalent_wavevectors": 6, "frequency_cm-1": 106, "speed_km_per_s": 7.2, "lifetime_ps": 5.5, "percent_of_heat": 5.0}, {"branch": 1, "at": "q = (1/7, 0, 0)", "equivalent_wavevectors": 6, "frequency_cm-1": 41, "speed_km_per_s": 3.9, "lifetime_ps": 12, "percent_of_heat": 4.1}, {"branch": 3, "at": "q = (1/7, 0, 0)", "equivalent_wavevectors": 6, "frequency_cm-1": 89, "speed_km_per_s": 5.5, "lifetime_ps": 5.2, "percent_of_heat": 3.5}], "heat_capacity_weighted_anharmonic_linewidth_percent_of_frequency": 2.4, "cubic_forces_at_classical_thermal_displacements_percent_of_harmonic": 15, "four_phonon_percent_of_heat_carrying_phonons_scattering": 7, "tunnelling_percent_of_conductivity": 14}, "structure": {"cell": {"a": 5.058, "c": 13.861}, "sites": [["Mg", "1a", 0, 0, 0], ["Mg", "1b", "1/3", "2/3", 0.3322], ["Zn", "1a", 0, 0, 0.7125], ["Zn", "1c", "2/3", "1/3", 0.6578], ["Ni", "1b", "1/3", "2/3", 0.0379], ["Ni", "1c", "2/3", "1/3", 0.3705], ["Ti", "1a", 0, 0, 0.2089], ["Ti", "1a", 0, 0, 0.4971], ["Ti", "1b", "1/3", "2/3", 0.5406], ["Ti", "1b", "1/3", "2/3", 0.8325], ["Ti", "1c", "2/3", "1/3", 0.1638], ["Ti", "1c", "2/3", "1/3", 0.8743], ["O", "3d", 0.0175, 0.6473, 0.9338], ["O", "3d", 0.0201, 0.7049, 0.5988], ["O", "3d", 0.0357, 0.3522, 0.4397], ["O", "3d", 0.3141, 0.0166, 0.1071], ["O", "3d", 0.3518, 0.3141, 0.2665], ["O", "3d", 0.3705, 0.0176, 0.7746]], "relaxed_in": "r²SCAN+U (U = 2.4 eV on Ni and 1.4 eV on Ti)", "starting_structure": "a calculated one from the Materials Project"}, "ground_state": {"method": "r²SCAN+U", "program": "dft", "energy_above_hull_meV_per_atom": 12, "magnetic_order": "ferrimagnetic", "kind_of_order_is_decided_in_this_method": false}, "notes_on_the_results": {"notes": ["The conductivity would be 6% higher without four-phonon scattering, and unchanged in the relaxation-time approximation.", "Our own correction for the longest sound waves, which phono3py's mesh samples poorly, gives 19% of the conductivity.", "The grains' walls are taken to scatter every phonon. The conductivity in grains includes 0.83 W/(m K) of tunnelling, which was calculated again with the walls' scattering added to the modes' widths. The values by axis within one grain include tunnelling.", "Tunnelling isn't calculated again for the mean values without four-phonon scattering and with one isotope of each element, but is held at 0.82 W/(m K).", "By the fitted force constants, the lowest optical mode at Γ is 83 cm⁻¹, moving the atoms mostly perpendicular to c, with 39% of its kinetic energy on Ti (11% on Ti6 and 11% on Ti2), 33% on O, 13% on Ni and 10% on Zn; and the lowest mode of the waves that double the cell, at A, is 41 cm⁻¹, moving the atoms mostly perpendicular to c, with 35% of its kinetic energy on Ti, 35% on O and 19% on Ni. A mode can be low because its atoms are heavy, so these shares needn't show which atom is held most loosely.", "A separate calculation of its harmonic spectrum, by frozen waves, found no imaginary mode at its own wavevectors.", "The remaining notes are on the crystal's structure and ground state.", "The magnetic order is undecided, since the lowest states are too close to rank with confidence. Its opposed Ni moments are equal, as in an antiferromagnet, and it counts as ferrimagnetic only because no symmetry relates their sites."]}, "run_times": {"this_property": ["Drawing of randomly displaced supercells: 5 s on 4 vCPUs (AMD EPYC).", "r²SCAN+U single point, 54 runs (spin-polarised): from 57 s (90 atoms, 3 k-points) to 7.8 min (120 atoms, 6 k-points) on 4 vCPUs, summing to 2.3 h.", "r²SCAN+U single point, 36 runs (spin-polarised): from 21 s (90 atoms, 3 k-points) to 94 s (150 atoms, 2×2×2 k-mesh) on 16 vCPUs, summing to 29 min.", "r²SCAN+U single point, 6 runs (spin-polarised): from 4 s (150 atoms, 2 k-points) to 5 s (150 atoms, 3 k-points) on one H100 GPU, summing to 29 s.", "PBEsol+U single point (30 atoms, 36 k-points, spin-polarised): 16 s on 4 vCPUs (AMD EPYC).", "PBEsol+U single point (30 atoms, 144 k-points, spin-polarised): 21 s on 16 vCPUs (AMD EPYC).", "PBEsol+U relaxation (30 atoms, 36 k-points, spin-polarised, 6 steps): 17 s on 16 vCPUs (AMD EPYC).", "PBEsol+U single point with band energies, 2 runs (30 atoms, 144 k-points, spin-polarised): 36 s (bands at 51 k-points) and 38 s (bands at 43 k-points) on 16 vCPUs (AMD EPYC).", "PBEsol+U DFPT permittivity and Born charges with their ground state (30 atoms, 36 k-points, further k-points of its own for the field's response, spin-polarised): 4.8 min on 4 vCPUs (Intel Xeon Platinum 8488C).", "phono3py and FourPhonon, phonon Boltzmann transport with three-phonon scattering and randomly sampled four-phonon processes, after a fit of force constants to given forces (30 atoms, 147 three-phonon q-points): 14 min on 16 vCPUs (AMD EPYC).", "Together these used 22 vCPU-hours and 29 s of an H100."]}}